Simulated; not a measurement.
{"formula": "Li3GaRh2O6", "space_group": "C2/m", "property": "relaxed structure and formation energy", "method": {"name": "r²SCAN", "program": "dft", "known_error": "On oxides and halides in our tests, it missed measured formation enthalpies by 0.07 eV per atom and volumes by 1% on average. Its competing phases and elements may have used any of our builds. Put on one zero, their energies agreed within 0.13 meV per atom in nine of ten, but about one magnetic run in fifty ended in another state."}, "notes": ["A learned potential took the relaxation's first steps, and DFT finished it. No distortion of lower symmetry was looked for, except any that an order of spins or orbitals brings, so the crystal may be unstable against one.", "The hull is built from a list of measured and predicted phases of these elements, in the same method. Most of those were relaxed by a learned potential and then loosely by DFT, which in a few left the potential's cell as it was.", "In our tests the cohesive energies of 22 transition metals missed by 0.4 eV per atom on average, and a compound carries its elements' errors in proportion.", "A label such as Li1 counts that element's sites, in the structure's order.", "The formation energy is relative to bcc Li, α-Ga, fcc Rh and O₂ molecules.", "Our list of phases has no other structure of this formula, so none was compared.", "In our tests on compounds of Rh, Ir, Pd, Pt or Au with oxygen or a halogen, the gap in r²SCAN was typically 30 to 50% narrower than HSE06's, which may itself be too wide."], "structure": {"cell": {"a": 5.188, "b": 8.992, "c": 5.044, "beta": 110}, "sites": [["Li", "2a", 0, 0, 0], ["Li", "4g", 0, 0.3274, 0], ["Ga", "2d", 0, 0.5, 0.5], ["Rh", "4h", 0, 0.1666, 0.5], ["O", "4i", 0.2491, 0, 0.727], ["O", "8j", 0.2393, 0.3368, 0.7287]], "relaxed_in": "r²SCAN", "before_relaxation": {"source": "a calculated one from the Alexandria database", "space_group": "C2/m", "cell": {"a": 5.271, "b": 9.14, "c": 5.109, "beta": 110.02}, "sites": [["Li", "2a", 0, 0, 0], ["Li", "4g", 0, 0.326, 0], ["Ga", "2d", 0, 0.5, 0.5], ["Rh", "4h", 0, 0.1665, 0.5], ["O", "4i", 0.2475, 0, 0.7265], ["O", "8j", 0.2395, 0.3363, 0.7278]]}}, "values": {"formation_energy_eV_per_atom": -1.687, "energy_above_hull_meV_per_atom": 3, "cohesive_energy_eV_per_atom": 4.64, "band_gap_eV": 2.21, "gap_is_direct": false, "least_direct_gap_eV": 2.23, "density_g_per_cm3": 5.89, "volume_Å3_per_atom": 9.21, "magnetic_order": "none", "dimensions_of_bonding": 3, "is_polar": false, "nearest_neighbours_Å": {"Ga–O": 2.01, "Rh–O": 2.05, "Li–O": 2.14}, "neighbours": {"Li1": "6 O (4 at 2.14 and 2 at 2.19 Å) [LiO₆ octahedron, angles 86 to 94°]", "Li2": "6 O (2 at 2.14, 2 at 2.15 and 2 at 2.18 Å) [LiO₆ octahedron, angles 85 to 93°]", "Ga": "6 O at 2.01 Å [GaO₆ octahedron, angles 86 to 94°]", "Rh": "6 O (2 at 2.05 and 4 at 2.06 Å) [RhO₆ octahedron, angles 84 to 95°]", "O1": "1 Ga at 2.01 Å, 2 Rh at 2.05 Å and 3 Li (2 at 2.18 and 1 at 2.19 Å)", "O2": "1 Ga at 2.01 Å, 2 Rh at 2.06 Å and 3 Li (2 at 2.14 and 1 at 2.15 Å)"}, "shortest_distances_of_other_pairs_Å": {"Li–Rh": 2.91, "Li–Ga": 2.93, "Li–Li": 2.94, "Ga–Rh": 3.0, "Rh–Rh": 3.0}, "lowest_mixture_of_other_formulas": [{"formula": "LiRhO2", "space_group": "R-3m", "share_of_atoms": 0.667, "formation_energy_eV_per_atom": -1.425, "structure_is_from": "the Materials Project"}, {"formula": "LiGaO2", "space_group": "Pna2_1", "share_of_atoms": 0.333, "formation_energy_eV_per_atom": -2.217, "structure_is_from": "the Materials Project"}], "energy_above_that_mixture_meV_per_atom": 3}, "notes_on_the_results": {"notes": ["Through its 6 O, each Li shares edges with 6 Li, 2 Ga and 4 Rh, and corners with 2 Ga and 4 Rh. Through its 6 O, Ga shares edges with 6 Li and 6 Rh, and corners with 6 Li. Through its 6 O, Rh shares edges with 6 Li, 3 Ga and 3 Rh, and corners with 6 Li.", "No moments survive from a start with parallel spins.", "The band gap is indirect, from the zone-boundary point k = (0, 1, 0.5) to a point near k = (0.17, 0.98, 0.36). At their nearest, the two edges' k-points lie 0.23 Å⁻¹ apart. The least direct gap lies at a point near k = (0.13, 0.98, 0.36). Here k is in the reciprocal axes of the conventional cell."]}, "run_times": {"relaxation_and_ground_state": ["The learned potential PET-MAD, first guess at the structure, which DFT may not use (12 atoms): 12 s on 4 vCPUs (AMD EPYC).", "r²SCAN single point, 2 runs (12 atoms): 10 s (100 k-points, spin-polarised) and 14 s (392 k-points) on 4 vCPUs (Intel Xeon).", "r²SCAN relaxation (12 atoms, 100 k-points, 6 steps): 20 s on 4 vCPUs (Intel Xeon).", "r²SCAN single point with band energies (12 atoms, 100 k-points, bands at 152 k-points): 10 s on 16 vCPUs (Intel Xeon).", "r²SCAN single point with band energies, 2 runs (12 atoms, 100 k-points): 7 s (bands at 34 k-points) and 18 s (bands at 74 k-points) on 4 vCPUs (Intel Xeon).", "Together these used 8.1 vCPU-minutes."]}}